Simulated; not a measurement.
{"formula": "C16H17BrN2O4", "space_group": "P-1", "property": "refractive index and optical absorption", "method": {"name": "r²SCAN+rVV10 by independent particles, moved to HSE06's gap, without excitons, local fields, phonons or spin–orbit coupling", "program": "dft", "known_error": "In our tests on three crystals of molecules or rare-gas atoms the refractive index was 6 to 9% too high, partly because their relaxed cells are denser than the measured ones."}, "notes": ["Local fields, which are strong in a molecule or a molecular ion, would lower the index most along its bonds, and can halve the birefringence, though they hardly changed a carbonate's.", "The onsets rest on HSE06's gap, which is too narrow in such crystals, and leave out excitons, which lower a real edge and so take back much of that error, or reverse it. In our two tests, that gap lay 0.3 and 0.4 eV above the measured edge of absorption.", "The remaining notes are on the crystal's structure and ground state.", "In a crystal of molecules, the gap in r²SCAN+rVV10 was typically 35 to 45% narrower than by G₀W₀ in our tests."], "caution": "Some of these results are doubtful; see the notes after them.", "values": {"refractive_index_at_long_wavelengths": 1.78, "electronic_permittivity": 3.18, "refractive_index_at_589_nm": 1.86, "refractive_index_at_589_nm_by_polarisation": {"at 29° from b": 1.64, "at 3° from a": 1.84, "at 25° from c": 2.06}, "birefringence_at_long_wavelengths": 0.302, "birefringence_at_589_nm": 0.42, "abbe_number": 12, "onset_of_direct_absorption_at_1_per_μm_eV": 3.35, "onset_above_band_gap_eV": 0.04, "onset_of_direct_absorption_at_10_per_μm_eV": 3.41, "direct_absorption_at_589_nm_per_μm": 0, "efficiency_of_an_ideal_solar_cell_0.5_μm_thick_by_direct_absorption_percent": 1.7}, "structure": {"cell": {"a": 8.914, "b": 9.137, "c": 10.671, "alpha": 82.07, "beta": 72.46, "gamma": 66.58}, "sites": [["C", "2i", 0.0114, 0.3355, 0.3657], ["C", "2i", 0.0116, 0.28, 0.4988], ["C", "2i", 0.0152, 0.1779, 0.7583], ["C", "2i", 0.0941, 0.6368, 0.7129], ["C", "2i", 0.105, 0.7876, 0.4249], ["C", "2i", 0.1027, 0.8397, 0.2969], ["C", "2i", 0.1121, 0.4262, 0.1727], ["C", "2i", 0.1298, 0.2923, 0.5532], ["C", "2i", 0.1314, 0.2422, 0.6817], ["C", "2i", 0.1368, 0.1297, 0.936], ["C", "2i", 0.2296, 0.4824, 0.071], ["C", "2i", 0.2663, 0.7912, 0.7251], ["C", "2i", 0.3129, 0.9475, 0.2734], ["C", "2i", 0.4008, 0.5233, 0.6567], ["C", "2i", 0.4564, 0.7558, 0.6691], ["C", "2i", 0.4648, 0.4261, 0.3268], ["H", "2i", 0.1133, 0.0802, 0.0352], ["H", "2i", 0.1295, 0.2517, 0.937], ["H", "2i", 0.1972, 0.7981, 0.4661], ["H", "2i", 0.1751, 0.5341, -0.0109], ["H", "2i", 0.1867, 0.9008, 0.6853], ["H", "2i", 0.2205, 0.3434, 0.4967], ["H", "2i", 0.2235, 0.2567, 0.7204], ["H", "2i", 0.2256, 0.7969, 0.8329], ["H", "2i", 0.2387, 1.0201, 0.3608], ["H", "2i", 0.263, 0.0559, 0.8774], ["H", "2i", 0.2694, 0.5627, 0.1072], ["H", "2i", 0.3721, 0.0157, 0.1975], ["H", "2i", 0.3448, 0.481, 0.3998], ["H", "2i", 0.4096, 0.8381, 0.2984], ["H", "2i", 0.4468, 0.4715, 0.2296], ["H", "2i", 0.4817, 0.7989, 0.5672], ["H", "2i", 0.5029, 0.8109, 0.7254], ["O", "2i", 0.008, 0.1259, 0.8839], ["O", "2i", 0.1446, 0.376, 0.291], ["O", "2i", 0.204, 0.9124, 0.2176], ["O", "2i", 0.4171, 0.3918, 0.6283], ["N", "2i", 0.0278, 0.5807, 0.8345], ["N", "2i", 0.2501, 0.6532, 0.683], ["Br", "2i", 0.447, 0.3029, -0.0052]], "relaxed_in": "r²SCAN+rVV10", "starting_structure": "a measured one from the Crystallography Open Database"}, "ground_state": {"method": "r²SCAN+rVV10", "program": "dft", "energy_above_hull_meV_per_atom": 257, "magnetic_order": "none"}, "notes_on_the_results": {"notes": ["Every transition is moved up by 0.77 eV, which makes the least direct gap 3.34 eV, as in HSE06. The band gap in HSE06 is 3.31 eV, and without phonons nothing is absorbed between the two.", "The transition across r²SCAN+rVV10's least direct gap, at Γ, is forbidden or nearly so: its Kane energy 2|p|²/m is under 0.01 eV. The first transition at that point whose mean Kane energy is 1 eV or more lies 0.27 eV higher. But absorption is strong just above that gap, so the transition across the least direct gap doesn't describe the edge.", "Some polarisation reaches 1 per μm at 3.34 eV, but from 3.82 to 4.15 eV none does, and only at 4.36 eV do they all. The first polarisation lies at 20° from c and the last at 29° from b, 85° apart. In between, the strongest absorption falls back to 0.00 per μm, at 3.94 eV.", "Up to 10 eV, the mean ε₂, smoothed by 0.1 eV, has 8 peaks, of which the lowest in energy and the most prominent are 3.9 at 3.5 eV, 2.9 at 4.4 eV, 1.6 at 6.2 eV and 1.9 at 6.8 eV.", "A weaker band lies below the main absorption, and the onset at 1 per μm may be either's.", "The remaining notes are on the crystal's structure and ground state.", "Its volume ends 7% smaller than in the measured structure from which it began. The calculation leaves out thermal and zero-point expansion."]}, "run_times": {"this_property": ["HSE06 single point with band energies (80 atoms, 12 k-points, bands at 7 k-points): 83 s on 32 vCPUs (Intel Xeon).", "r²SCAN+rVV10 single point with independent-particle optics (80 atoms, 36 k-points, 310 bands, k·p interpolation between the k-points): 1.9 min on 16 vCPUs (Intel Xeon).", "r²SCAN+rVV10 single point with independent-particle optics (80 atoms, 36 k-points, 1 k-point for the optics, 110 empty bands): 73 s on 16 vCPUs (Intel Xeon).", "Together these used 94 vCPU-minutes."]}}